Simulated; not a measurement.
{"formula": "Rb2ThF6", "space_group": "P-62m", "property": "point defect", "of": {"defect": "F vacancy", "site": ["F", "3g", 0.6657, 0, 0.5]}, "method": {"name": "r²SCAN supercell at one k-point, searched from several starting structures in PBEsol, corrected for its size, and set against HSE06's band edges", "program": "VASP 6.6.1, with our DFT code for the band edges and the permittivity, and pydefect 0.10.1 for the correction", "known_error": "Seven anion vacancies' levels were 0.6 eV from measured ones on average; formation energies were 0.5 eV off for Schottky and Frenkel pairs, nearly all in halides, and a like calculation of neutral oxygen vacancies was 0.8 eV off."}, "notes": ["The remaining notes are on the crystal's structure and ground state.", "The gap of a halide in r²SCAN is typically 25 to 35% too narrow, by our tests."], "caution": "Some of these results are doubtful; see the notes after them.", "structure": {"cell": {"a": 6.854, "c": 3.837}, "sites": [["Rb", "2c", "1/3", "2/3", 0], ["Th", "1b", 0, 0, 0.5], ["F", "3f", 0.2201, 0, 0], ["F", "3g", 0.6657, 0, 0.5]], "relaxed_in": "r²SCAN", "starting_structure": "a measured one from the Crystallography Open Database"}, "values": {"host_band_gap_eV": 8.72, "stable_charges": [1, 0, -1], "further_charges_may_be_stable": true, "transition_levels": [{"charges": "+1/0", "above_valence_band_eV": 7.13, "below_conduction_band_eV": 1.59}, {"charges": "0/-1", "above_valence_band_eV": 8.47, "below_conduction_band_eV": 0.26}], "formation_energy_with_fermi_level_at_valence_band_top_eV": {"+1": -6.26, "0": 0.88, "-1": 9.34}, "formation_energy_with_fermi_level_in_mid_gap_eV": -1.9, "growth_for_these_energies": {"favours_the_defect": "most", "chemical_potentials_from_elements_at_0_K_eV": {"F": -5.82}, "in_equilibrium_with": ["elemental Rb", "elemental Th"]}, "opposite_growth": {"chemical_potentials_from_elements_at_0_K_eV": {"F": -1.09}, "in_equilibrium_with": ["F₂ gas at 1000 K and 1 bar"], "adds_to_formation_energy_eV": 4.72}, "unpaired_electrons": {"+1": 0, "0": 1, "-1": 0}, "capture_of_a_carrier": {"charge_before": 0, "captures": "hole", "zero_phonon_line_eV": 7.14, "relaxation_energy_eV": 1.35, "mean_phonon_energy_meV": 35, "huang_rhys_factor": 38.1, "classical_barrier_to_nonradiative_capture_eV": 6.17, "emission_peak_if_radiative_eV": 5.78, "emission_width_at_300_K_eV": 0.67}}, "ground_state": {"method": "r²SCAN", "program": "our DFT code", "energy_above_hull_meV_per_atom": 0, "magnetic_order": "none"}, "notes_on_the_results": {"notes": ["Charges from +1 to −1 were calculated, in a supercell of 54 atoms whose images lie 10.3 Å apart. There, at one mean-value k-point, away from Γ, VASP relaxed seven defect structures with PBEsol, and then, with r²SCAN, the best at each charge that the defect held. A relaxation stops, often at its first step in the second functional, once it is predicted to gain under 4 meV more in the first or 8 meV in the second, and that gain is counted. One that runs out of steps may have up to 50 meV left. The size correction (after Kumagai and Oba) uses a static permittivity of 5.9 to 11.5 by axis. Of two sites it is on the one that is lowest at a charge of +1, by 0.04 eV in PBEsol. Its other charges were started only there, and on another site its levels may differ.", "Aligned by the mean electrostatic potential, HSE06's valence-band top lies 1.05 eV below r²SCAN's, and its conduction-band bottom 0.54 eV above r²SCAN's, whose gap is 7.13 eV with the supercell's settings. These values leave out spin–orbit coupling, which narrows the ground state's gap by 0.04 eV. Unless it is said below, a deep level stays put while those edges move, so its depth changes by that edge's shift.", "At a charge of +1, its nearest Th (at first 2.29 Å away) moves about 0.3 Å outwards, and its 4 nearest F (at first 2.78 Å away) move about 0.2 Å inwards. At a charge of 0, with one unpaired electron and 55% of the atoms' spin on one Th, its nearest Th (at first 2.29 Å away) moves about 0.05 Å outwards, and its 4 nearest F (at first 2.78 Å away) move by under 0.05 Å on average. At a charge of −1, its nearest Th (at first 2.29 Å away) moves about 0.05 Å outwards, and its 4 nearest F (at first 2.78 Å away) move about 0.05 Å outwards.", "At a charge of 0 the defect can capture a hole from the valence-band top, which frees 7.14 eV. The atoms then move, by 5.2 amu^½ Å in mass-weighted distance, and give 1.35 eV to phonons, so the emission peaks at 5.78 eV. Of that relaxation, 0.62 eV is the correction for the cell's size, mostly for the ions' polarisation beyond it. The motion and its forces are only those within the cell. By the forces that set off that motion, the phonons' mean energy is 35 meV, and so the Huang–Rhys factor is 38. That makes the band 0.52 eV wide at half its height in the cold, and 0.67 eV at 300 K. The two states' parabolas cross 6.2 eV up, which is the classical barrier to capture without light. Any error in HSE06's gap passes into these energies. Stiff modes rule the phonons' mean energy, so the Huang–Rhys factor is a lower bound. The hole is taken from its band's edge, though by this method it first traps itself in this crystal, by 1.81 eV, which would lower the zero-phonon line by as much. In our tests in GaN, this method's emission peaks were 0.15 to 0.9 eV too low.", "Much of the conduction-band bottom lies on Th, whose 5f levels r²SCAN misplaces, so the defect's levels are less sure than usual.", "A separate search, for the crystal's doping limits, found this defect lower, with a formation energy at the valence-band top of 9.18 eV at a charge of −1, though perhaps on another site. So a stable charge or a level may be missing or wrong here.", "F₂ is taken as no richer than at 1000 K and 1 bar, and all else is at 0 K. With the Fermi level less than 6.26 eV above the valence-band top its energy is below zero, so it would form until it had pushed the Fermi level back.", "The level (0/−1) lies inside r²SCAN's own conduction band, and would leave the gap if it moved with that edge to HSE06's. By this method, the last electron at a charge of −1 is bound hardly more deeply, if at all, than one that traps itself in the perfect crystal, which gains 1.18 eV with its self-interaction avoided. So it may belong or pass to the host, and that charge may not be stable. HSE06 often makes so wide a gap too narrow, by a few tenths of an eV or, in the widest, by over 2 eV, so levels may lie further from one edge or both than is given, and one just inside the true gap may be missed. The edges' error also passes into the formation energies of charged states, and of those with a shallow or localised carrier."]}, "run_times": {"this_property": ["Our DFT code, r²SCAN single point (9 atoms, 96 k-points): 7 s on 4 vCPUs (AMD EPYC).", "Our DFT code, HSE06 single point with band energies (9 atoms, 45 k-points, bands at 3 k-points): 20 s on 16 vCPUs (AMD EPYC).", "Our DFT code, r²SCAN single point with band energies (9 atoms, 200 k-points, bands at 4 k-points): 10 s on 4 vCPUs (AMD EPYC).", "Our DFT code, r²SCAN DFPT Γ-point phonons, permittivity and Born charges with their ground state (9 atoms, 96 k-points, further k-points of its own for the field's response): 19 s on 16 vCPUs (AMD EPYC).", "pydefect, finite-size charge corrections, 8 runs: 2 to 3 s each on 4 vCPUs (AMD EPYC), summing to 19 s.", "Its runs, timed or not, include those on the perfect crystal, and any on an element, but not those behind its hull of competing phases."]}}